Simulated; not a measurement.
{"formula": "La5Ir19P12", "space_group": "P-62m", "property": "Mössbauer parameters", "of": {"nucleus": "193Ir"}, "method": {"name": "r²SCAN", "program": "dft", "known_error": "These runs use's own PAW data, which differ from the ground state's."}, "notes": ["Spin–orbit coupling is left out, which can move the gradients at and beside Ir. In our tests it moved some heavy elements' by next to nothing, and Bi's in Bi₂Se₃ by over half.", "Where the asymmetry is near 1, the signs and Vzz's axis say little."], "structure": {"cell": {"a": 12.77, "c": 4.032}, "sites": [["La", "2c", "1/3", "2/3", 0], ["La", "3g", 0.1855, 0, 0.5], ["Ir", "1a", 0, 0, 0], ["Ir", "3f", 0.5383, 0, 0], ["Ir", "3g", 0.7131, 0, 0.5], ["Ir", "6j", 0.181, 0.8015, 0], ["Ir", "6k", 0.129, 0.4925, 0.5], ["P", "3f", 0.3625, 0, 0], ["P", "3f", 0.8177, 0, 0], ["P", "6k", 0.1707, 0.6906, 0.5]], "relaxed_in": "r²SCAN", "starting_structure": "a calculated one from the Materials Project"}, "values": {"sites": {"Ir1": {"isomer_shift_mm_per_s": 0.63, "quadrupole_splitting_mm_per_s": 8.42, "Vzz_1e21_V_per_m2": 54.6, "asymmetry": 0, "Vzz_axis": "along c"}, "Ir2": {"isomer_shift_mm_per_s": -1.82, "quadrupole_splitting_mm_per_s": -1.5, "Vzz_1e21_V_per_m2": -9.42, "asymmetry": 0.45, "Vzz_axis": "at right angles to c (towards a neighbouring P)"}, "Ir3": {"isomer_shift_mm_per_s": -0.59, "quadrupole_splitting_mm_per_s": -1.01, "Vzz_1e21_V_per_m2": -6.18, "asymmetry": 0.62, "Vzz_axis": "at right angles to c"}, "Ir4": {"isomer_shift_mm_per_s": -0.89, "quadrupole_splitting_mm_per_s": -2.0, "Vzz_1e21_V_per_m2": -13.0, "asymmetry": 0.03, "Vzz_axis": "at right angles to c"}, "Ir5": {"isomer_shift_mm_per_s": -0.89, "quadrupole_splitting_mm_per_s": 1.58, "Vzz_1e21_V_per_m2": 9.18, "asymmetry": 0.86, "Vzz_axis": "along c"}}, "mean_isomer_shift_mm_per_s": -0.91}, "ground_state": {"method": "r²SCAN", "program": "dft", "energy_above_hull_meV_per_atom": 42, "magnetic_order": "none"}, "notes_on_the_results": {"notes": ["The parameters are for atoms at rest. Velocities are for the γ ray of 73 keV. The splitting has the sign of eQVzz, for the ground level's tabulated quadrupole moment Q of +751 mb (Stone, IAEA, INDC(NDS)-0833, 2021). A site's number counts its element's sites in the structure's order.", "By Löwdin's projections in the DFT code, Ir1's d orbitals hold 8.11 electrons, and dxy + dx²−y² − (dxz + dyz)/2 − dz² is −0.19, with z along the axis of Vzz; Ir2's d orbitals hold 8.08 electrons, and dxy + dx²−y² − (dxz + dyz)/2 − dz² is +0.10, with z along the axis of Vzz; Ir4's d orbitals hold 8.05 electrons, and dxy + dx²−y² − (dxz + dyz)/2 − dz² is −0.11, with z along the axis of Vzz. These counts move charge from anions to cations, so they compare only between sites with like neighbours, and to about 0.03 electron. A positive imbalance makes Vzz more positive, but uneven p orbitals, which aren't counted, often outweigh it.", "The isomer shift is against Ir metal, from the density at the nucleus by a straight line that is fitted to the measured shifts of 7 sites. So few sites make the known error itself unsure, and five of them are complex ions, which we calculated in salts of our own choice."]}, "run_times": {"this_property": ["r²SCAN single point with electric field gradients (36 atoms, 208 k-points): 2.4 min on 4 vCPUs (Intel Xeon).", "r²SCAN single point with electric field gradients on a coarser k-mesh as a check (36 atoms, 160 k-points): 2.4 min on 4 vCPUs (Intel Xeon).", "r²SCAN single point (36 atoms, 192 k-points): 72 s on 16 vCPUs (AMD EPYC).", "Together these used 38 vCPU-minutes."]}}